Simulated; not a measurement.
{"formula": "Ba2LaBiO6", "space_group": "R-3", "property": "spin–orbit splittings at the band edges", "method": {"name": "r²SCAN with spin–orbit coupling", "program": "dft", "known_error": "In our tests on 11 semiconductors with no atom heavier than tellurium, r²SCAN's split-off energies were typically 5% under the measured ones (in Carrier and Wei, arXiv:cond-mat/0403409), while its gaps are usually too narrow, and its spin splittings have had only one test against measurement (Sakano et al., arXiv:1205.3005)."}, "notes": ["The bands, and so the gap, were made self-consistent with spin–orbit coupling, with no atom moved.", "The crystal has an inversion, which with time reversal keeps every level twofold, so no band's spins are split.", "Coordinates of k are in the reciprocal axes of the conventional cell.", "The remaining notes are on the crystal's structure and ground state.", "The gap in r²SCAN is typically 20 to 30% too narrow, by our tests."], "values": {"r²SCAN_gap_without_the_coupling_eV": 2.78, "r²SCAN_gap_with_the_coupling_eV": 2.72, "valence_top_at": "zone-boundary point k = (0, 0, 1.5)", "conduction_bottom_at": "zone-boundary point k = (0, 0.5, 1)", "valence_spin_splitting_meV": 0, "valence_spin_splitting_coefficient_α_eV_Å": 0, "conduction_spin_splitting_meV": 0, "conduction_spin_splitting_coefficient_α_eV_Å": 0}, "measured": ["Measured on Ba2LaBiO6 (C2/m): band gap 1.6 eV (optical absorption).", "Measured on Ba2LaBiO6 (phase not stated): optical gap 1.77 eV (powder, square-root (indirect-type) extrapolation, diffuse reflectance)."], "structure": {"cell": {"a": 6.264, "c": 15.058}, "sites": [["Ba", "6c", 0, 0, 0.2532], ["La", "3a", 0, 0, 0], ["Bi", "3b", 0, 0, 0.5], ["O", "18f", 0.0236, 0.4466, 0.2471]], "relaxed_in": "r²SCAN", "starting_structure": "a guess, made by putting other elements into another crystal's structure, and relaxing or resizing it with learned potentials"}, "ground_state": {"method": "r²SCAN", "program": "dft", "energy_above_hull_meV_per_atom": 0, "magnetic_order": "none"}, "notes_on_the_results": {"notes": ["Without the coupling, neither edge is a threefold level that lies clear of the other bands, so no split-off energy is given."]}, "run_times": {"this_property": ["r²SCAN+SOC single point with band energies (10 atoms, 4×4×4 k-mesh, with a search for the band edges over many further k-points): 9 s on 16 vCPUs (AMD EPYC)."]}}